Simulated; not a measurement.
{"formula": "Ba3SrCa5", "space_group": "P6_3/mcm", "property": "electric field gradients and quadrupole couplings", "method": {"name": "r²SCAN", "program": "dft", "known_error": "In our tests on 74 crystals, none a known magnet or with a U, 83 quadrupole couplings lay typically 10% from the measured ones, but small ones can be far off, and in four salts with nearly degenerate d orbitals Fe's Mössbauer splittings were mostly 1.6 to 3 times too large."}, "notes": ["The gradients are for atoms at rest. Vzz is the tensor's principal value of largest size. A coupling is the size of eQVzz/h, for the isotope's tabulated quadrupole moment Q (Stone, IAEA, INDC(NDS)-0833, 2021). A site's number counts its element's sites in the structure's order."], "caution": "Some of these results are doubtful; see the notes after them.", "structure": {"cell": {"a": 11.595, "c": 7.942}, "sites": [["Ba", "6g", 0.3408, 0, 0.25], ["Sr", "2b", 0, 0, 0], ["Ca", "4d", "1/3", "2/3", 0], ["Ca", "6g", 0.6672, 0, 0.25]], "relaxed_in": "r²SCAN", "starting_structure": "a calculated one from the Alexandria database"}, "values": {"sites": {"Ba": {"Vzz_1e21_V_per_m2": -1.89, "asymmetry": 0.7, "isotope": "137Ba", "quadrupole_coupling_size_MHz": 10.8, "highest_NQR_line_MHz": 5.83}, "Sr": {"Vzz_1e21_V_per_m2": 2.76, "asymmetry": 0.07, "isotope": "87Sr", "quadrupole_coupling_size_MHz": 20.4, "highest_NQR_line_MHz": 3.39}, "Ca1": {"Vzz_1e21_V_per_m2": -0.55, "asymmetry": 0.17, "isotope": "43Ca", "quadrupole_coupling_size_MHz": 0.541, "highest_NQR_line_MHz": 0.116}, "Ca2": {"Vzz_1e21_V_per_m2": 1.02, "asymmetry": 0.18, "isotope": "43Ca", "quadrupole_coupling_size_MHz": 1.01, "highest_NQR_line_MHz": 0.215}}}, "ground_state": {"method": "r²SCAN", "program": "dft", "energy_above_hull_meV_per_atom": 48, "magnetic_order": "ferrimagnetic"}, "notes_on_the_results": {"notes": ["At Sr, Ca1 and Ca2, a coarser mesh of k-points may change the gradient by up to a quarter, or by 0.04 × 10²¹ V/m² where it is small.", "The gradients are those of the magnetic state, whose order, uneven filling of the orbitals or slight distortion can give a site a gradient or an asymmetry that the structure's symmetry forbids. Where it makes a site's atoms differ, the largest is given. Vzz runs from −1.89 to +0.99 at Ba and from +0.63 to +1.02 at Ca2. An NQR line leaves out the hyperfine field of that order, which would split it.", "The remaining notes are on the crystal's structure and ground state.", "DFT often gives a metal weak moments that the real one lacks, so this one's may not be real.", "In its magnetic order, a distortion shifts atoms by up to 0.02 Å, which is averaged out in the structure that is given."]}, "run_times": {"this_property": ["r²SCAN single point with electric field gradients, with its SCF unconverged, 4 runs (36 atoms, spin-polarised): from 9.4 min (30 k-points) to 28 min (60 k-points) on 16 vCPUs (AMD EPYC), summing to 79 min.", "r²SCAN single point with electric field gradients, 2 runs (36 atoms, spin-polarised): 22 min (60 k-points) and 25 min (30 k-points) on 32 vCPUs.", "Together these used 46 vCPU-hours."]}}